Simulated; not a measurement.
{"film": "amorphous In–Ga–Zn oxide (In:Ga:Zn = 1:4:1)", "defect": "two H in an oxygen vacancy", "method": "Plane-wave PAW DFT in VASP 6.6.1, with the potentials In_d, Ga_d_GW, Zn, O and H, at 450 eV, in a periodic amorphous cell of about 72 metal atoms, made self-consistent at the one k-point (¼, ¼, ¼). Each run begins with a rough one in PBEsol, which in a charged cell gives a BRMIX warning, as it starts from neutral atoms. Every run is a single point at a structure that r²SCAN relaxed in our DFT code, in a cell that a learned potential had quenched. A defect's structure is a minimum from a search about one site. It needn't be the lowest there, nor its charge the stable one. The cell has one defect for about 100 O, and a uniform background cancels any charge. Its O are matched to the perfect film's by the least movement, which also names any vacant site, and a distance from the defect is from the nearest of that site and its H. r²SCAN and LAK are meta-GGAs, and HSE06 is a screened hybrid. A shift is a core electron's binding energy, as XPS sees it, less its element's mean in the perfect cell. An initial-state shift has no hole, and is that of the depth of r²SCAN's 1s level, for the metals too. A shift with the hole comes from the cost in total energy of taking an electron from one atom's O 1s, In 3d, Ga 2p or Zn 2p shell and out of the cell, while the valence electrons relax, without spin, and the atoms and the other core electrons are held. That cost less the 1s level's depth is set against its mean over eight O, or two atoms of that metal, drawn at random from the perfect cell, and the difference is added to the initial-state shift. A defect's cell is aligned with the perfect one on the levels of the half of the atoms that lie furthest from the defect. The atoms described are any hydroxyl's O, the nearest metal to any H on metal and, where electrons are trapped, the nearby metal or pair of metals whose spheres gain most s electrons in r²SCAN. Beside an H, those must also match the metals that hold the electrons in our DFT code. If that leaves no O or no metal, the most changed one is added, which is that within 4 Å whose 1s level the defect moves most, up or down. In, Ga and Zn count as bonded to O within 2.65, 2.35 and 2.5 Å, and to H within 2.45, 2.2 and 2.25, and H to O within 1.3.", "film's_making": "The film is modelled by 8 cubic, periodic and stoichiometric cells of 174 atoms, with no surface and no hydrogen of their own. A learned potential cooled each from a melt, at 10 K/ps from 1,900 to 700 K, at no pressure. r²SCAN relaxed the cells to zero pressure, though a cube keeps a shear stress of about 1 GPa, and aged them: it put a vacancy (neutral, and +2) or a proton at each O, or a hydride beside each metal atom, relaxed, undid that and relaxed again, and kept any form that was over 0.04 eV lower with no O–O or metal–metal bond. A wider search can still find lower ones. A sputtered or ALD film isn't made so, and its structure may differ.", "known_errors": "An initial-state shift can have the wrong sign beside a defect: in our first 450 or so defects, r²SCAN's hole added 0.4 to 1.0 eV at a hydroxyl, and took 0.3 to 1.0 eV from a metal with trapped electrons, 0.2 ± 0.1 from a hydride's metal and 0.1 ± 0.2 from an O beside a vacancy. Beside a charged defect that was alone, with no free carriers, the shifts would be roughly 0.2 eV higher for each positive charge and lower for each negative one, which can be 100% of them, and that isn't added. The few drawn atoms leave the zero of the shifts with a hole unsure by about 0.04 eV, or 8% of a shift of 0.5 eV. In five defects' cells, a cutoff of 600 eV or four k-points moved r²SCAN's shifts by at most 0.01 eV, or 2% of their mean size. Between gases, such shifts were within about 5% of those of PySCF with all electrons, though each metal had only two or three gases. No larger cell was tried, and no second code has repeated a film.", "lab_check": "Against hydroxyls' measured O 1s shifts in eight crystalline hydroxides and oxyhydroxides, r²SCAN's were 14% (0.16 eV) off on average, mostly too small, which passes our bar of 25%. LAK's and HSE06's were 12% off. In amorphous InGaZnO₄, ZnGa₂O₄ and ZnAl₂O₄, seven separations of O 1s from a metal's line, less the same in that metal's own oxide, were 92% (0.23 eV) off in r²SCAN, which misses that bar, though the sources themselves scatter by 0.1 to 0.3 eV. The shifts of metal–metal bonds in GaSe and InSe had the right sign and were 33% too small, but are too few for a test. No shift at a vacancy or a hydride was checked.", "series": "XPS shifts: pairs of H in oxygen vacancies in amorphous In–Ga–Zn oxide (In:Ga:Zn = 1:4:1)", "cell": {"name": "cell 4, site 108", "atoms_with_no_defect": "In12 Ga48 Zn12 O102", "side_Å": 12.87, "film's_density_g/cm³": 5.53}, "charge": "0", "hydrogen_is": "two H on metals", "metals_about_the_vacant_site_in_the_perfect_film": "Ga2Zn", "atoms_within_4_Å_of_the_defect_or_described_below,_by_their_numbers_in_this_cell,_xyz_in_Å": "the vacant site: 0.11 0.35 -0.10; H 173: 0.00 0.00 0.00; H 174: 1.11 -0.43 -2.41; Ga 21: -0.90 -1.07 -0.68; Ga 27: 2.61 -0.10 -2.69; O 157: 0.03 -2.40 -1.66; Zn 63: -0.36 1.49 -2.34; Ga 34: 0.38 1.22 2.17; O 93: 1.48 2.00 -2.76; O 152: 1.90 0.38 1.65; O 108: -1.23 1.86 1.48; Ga 20: 1.84 -2.69 -1.42; O 97: 0.22 -2.18 1.40; O 163: -1.60 0.07 -2.08; O 72: 3.28 -1.95 -2.38; Ga 39: 1.84 -1.48 1.54; O 113: 3.19 -0.27 -4.42; O 160: 3.51 1.04 -1.55; O 168: -2.49 -1.79 -0.05; O 145: 2.78 -2.03 0.07; O 102: -1.21 3.11 -1.61; O 120: -2.27 -0.62 2.57; Ga 40: -0.84 -3.25 -3.10; Ga 22: 1.23 2.37 -4.55; Ga 49: -2.79 1.01 1.93; Zn 60: 0.52 -1.69 -5.73; O 150: -1.05 -2.26 -4.64; O 161: 0.48 0.25 -6.02; Ga 55: 2.80 2.81 -1.53; O 95: -0.67 2.31 -4.28; O 80: 1.58 3.83 -0.46; O 154: 0.69 3.03 2.55; O 151: -0.10 0.44 3.79; O 109: -3.64 1.13 0.25; O 86: 1.81 -3.00 -5.26; In 5: 3.70 -2.36 -4.61", "about_this_form": ["The perfect film here is a lower form of the cell, to which the search for this defect led, though the drawn atoms are the first form's.", "The film doesn't go back once this defect is undone, so its changes include a lasting rearrangement."], "atoms": [{"line": "O 1s of atom 95", "is": "the most changed O within 4 Å", "neighbours_(and_how_many_O_each_metal_has)": "Ga at 1.92 Å (4 O), Zn at 2.13 Å (4 O), In at 2.14 Å (6 O), In at 2.16 Å (5 O)", "from_the_defect_Å": 3.77, "in_the_perfect_film": "Ga at 1.88 Å (5 O), In at 2.12 Å (5 O), In at 2.12 Å (6 O)", "moved_from_there_Å": 0.16, "initial-state_shift_in_r²SCAN_eV": 0.53, "of_which_the_change_from_the_perfect_film_eV": 0.65, "shift_with_the_hole_eV": {"r²SCAN": 0.37, "LAK": 0.39, "HSE06": 0.42}}, {"line": "Ga 2p of atom 21", "is": "the nearest metal to an H on metal", "neighbours": "O at 1.85, 1.89 and 1.93 Å; H at 1.55 Å; nearest metal Zn at 3.10 Å", "from_the_defect_Å": 1.55, "in_the_perfect_film": "O at 1.84, 1.85, 1.87, 2.00 and 2.29 Å; nearest metal Zn at 2.85 Å", "moved_from_there_Å": 0.13, "initial-state_shift_in_r²SCAN_eV": 0.13, "of_which_the_change_from_the_perfect_film_eV": 0.1, "shift_with_the_hole_eV": {"r²SCAN": 0.0, "LAK": 0.01, "HSE06": -0.02}}, {"line": "Ga 2p of atom 27", "is": "the nearest metal to an H on metal", "neighbours": "O at 1.84, 1.85 and 1.99 Å; H at 1.56 Å; nearest metal Ga at 2.99 Å", "from_the_defect_Å": 1.56, "in_the_perfect_film": "O at 1.83, 1.84, 1.86 and 1.88 Å; nearest metal Ga at 3.10 Å", "moved_from_there_Å": 0.33, "initial-state_shift_in_r²SCAN_eV": -0.18, "of_which_the_change_from_the_perfect_film_eV": -0.32, "shift_with_the_hole_eV": {"r²SCAN": -0.33, "LAK": -0.33, "HSE06": -0.36}}], "other_atoms_within_4_Å": {"columns": "the atom (and its neighbours), its distance from the defect in Å, its initial-state shift in r²SCAN, and the change in that from the perfect film, in eV", "rows": ["O 157 (Ga3) 2.37 0.62 0.14", "Zn 63 (4 O) 2.42 0.54 0.52", "Ga 34 (4 O, was 5 O) 2.45 0.46 0.33", "O 93 (Ga2Zn) 2.48 0.08 -0.41", "O 152 (InGa2) 2.51 0.46 0.56", "O 108 (Ga3) 2.56 0.48 0.60", "Ga 20 (4 O) 2.58 0.18 0.20", "O 97 (Ga2, was Ga3) 2.60 -0.27 -0.40", "O 163 (Ga2Zn) 2.62 0.10 0.52", "O 72 (InGa3, was InGa2) 2.65 -0.02 -0.01", "Ga 39 (4 O) 2.82 -0.20 -0.12", "O 113 (InGa2, was InGa2Zn) 2.90 -0.35 -0.06", "O 160 (Ga3) 2.94 0.11 -0.47", "O 168 (InGa2) 3.06 0.23 -0.02", "O 145 (Ga3) 3.39 0.39 -0.18", "O 102 (Ga2Zn) 3.42 0.29 -0.12", "O 120 (Ga3) 3.48 0.10 0.34", "Ga 40 (4 O) 3.50 -0.23 0.09", "Ga 22 (4 O, was 5 O) 3.53 0.34 0.36", "Ga 49 (4 O) 3.54 0.11 0.24", "Zn 60 (4 O) 3.61 0.06 0.07", "O 150 (Ga2Zn) 3.61 -0.03 0.00", "O 161 (InGaZn, was InGa2Zn) 3.73 0.15 0.23", "Ga 55 (5 O, was 4 O) 3.76 -0.17 -0.44", "O 80 (Ga3) 3.79 0.40 -0.37", "O 154 (Ga3, was Ga4) 3.81 0.46 -0.33", "O 151 (Ga3) 3.82 0.51 0.57", "O 109 (Ga3) 3.82 0.69 0.09", "O 86 (InZn2) 3.90 -0.82 0.05", "In 5 (6 O) 3.91 -0.16 -0.04"]}, "initial-state_shifts_in_r²SCAN_of_the_cell's_101_O": {"mean_change_from_the_perfect_film_of_the_21_within_4_Å_eV": 0.07, "greatest_eV": {"here": 0.81, "at_the_same_sites_in_the_perfect_film": 0.9}, "number_over_+0.8_eV": {"here": 2, "at_the_same_sites_in_the_perfect_film": 2}}, "mean_seconds_for_one_hole_on_16_vCPUs,_with_the_last_two_starting_from_r²SCAN's_orbitals": {"the start in PBEsol": 260, "r²SCAN": 452, "LAK": 402, "HSE06": 2966}, "run_times": ["r²SCAN ground state, with core levels and field gradients, in VASP, 2 runs (174 to 175 atoms): 627 to 750 s each on 16 vCPUs (AMD EPYC, Intel Xeon).", "single points with a core hole in r²SCAN, then LAK, then HSE06, in VASP, 3 runs (175 atoms): 3,736 to 4,311 s each on 16 vCPUs (AMD EPYC, Intel Xeon).", "LAK ground state, with core levels and field gradients, in VASP (175 atoms): 884 s on 16 vCPUs (Intel Xeon).", "HSE06 ground state, with core levels and field gradients, in VASP (175 atoms): 3,081 s on 16 vCPUs (Intel Xeon)."]}